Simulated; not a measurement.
{"material": "amorphous Ge₁₇Sb₈Te₇₅", "family": "selector and phase-change alloys", "design": {"base": "Te", "second": "Sb", "second_percent": 8, "third": "Ge", "third_percent": 17, "fourth": null, "fourth_percent": 0}, "nominal_atomic_percent": {"Ge": 17.0, "Sb": 8.0, "Te": 75.0}, "method": "One cell of this glass, which learned potentials quenched from the melt and DFT then relaxed. One cell's values scatter about the glass's. The melts were cooled under a load, which was chosen to bring six trial glasses near their measured densities. So fast a quench leaves more disorder than a real glass has, and the composition may really crystallise or unmix. VASP then calculated the cells in r²SCAN+rVV10 at one k-point, without spin. A cell counts as relaxed if no force is over 0.15 eV/Å. A learned potential proposes how the ions follow a strain or a field, and directions in which it slides are pinned. That can leave one cell's modulus a fifth too high. The moduli are Voigt's averages, an upper bound. Neighbours are counted within 0.4 Å of the sum of their covalent radii but not across four-membered rings, and their means are over the atoms. The mean bond length averages each kind of bond's median. The formation energy is from the elements' crystals and molecules, whose runs had their own cutoff and k-meshes, with no correction. The electrons' responses are plain r²SCAN's. The spectrum is of independent electrons on a finer mesh, with the empty bands raised by HSE06's shift. Tauc's line is fitted where α is 100,000 to 400,000 per cm. The index is at 1550 nm, from that spectrum alone. The index leaves out the defects' absorption, below the Tauc gap or under 0.25 eV in r²SCAN. A nearly gapless cell's index can be a fifth from the others'.", "check_against_measurements": {"summary": "Against measurements on chalcogenide films and glasses, this method's mean error, and its root-mean-square error in a change, were: density 3% low and 4% (32 cases, and 1 with no value); Young's modulus 14% low and 20% (32 cases); index 7% high and 11% (18 cases); dielectric constant κ 4% high and 24% (8 cases, and 2 with no value); Tauc gap 22% low and 29% (27 cases). Over amorphous materials of all sorts, they were 1% high and 2% for 50 bond lengths, and 1% high and 13% for 53 coordination numbers. Between like materials the Tauc gap did no better than predicting no change. There were too few cases to judge dielectric constant κ. No formation energy or thermal conductivity was compared.", "properties": {"density": {"bar": "met", "least_change_taken_as_resolved": "10%"}, "Young's modulus": {"bar": "missed, with an error in a change of 20%, against a bar of 13% and 44% for predicting no change", "least_change_taken_as_resolved": "22%"}, "refractive index": {"bar": "missed, with an error in a change of 11%, against a bar of 3.5% and 22% for predicting no change", "least_change_taken_as_resolved": "13%"}, "mean bond length": {"bar": "missed, with an error in a change of 2.7% among films, against a bar of 2% and 22% for predicting no change", "least_change_taken_as_resolved": "4%"}, "mean coordination number": {"bar": "missed, with an error in a change of 13% (15% among films), against a bar of 10% and 69% for predicting no change", "least_change_taken_as_resolved": "17%"}}, "failed": {"Tauc gap, between like materials": "an error in a change of 29%, against a bar of 9% and 24% for predicting no change"}}, "atoms_in_the_cell": {"Ge": 17, "Sb": 8, "Te": 75}, "density_g_per_cm3": 5.642, "youngs_modulus_gpa": 21.075, "mean_coordination": 2.54, "mean_bond_length_angstrom": 2.767, "formation_energy_ev_per_atom": 0.06, "refractive_index": 4.914, "tauc_gap_ev": 0.621, "bulk_modulus_gpa": 16.575, "shear_modulus_gpa": 8.181, "hse06_gap_between_levels_at_gamma_ev": 0.751, "failures": ["It gave no response to a field. The electrons didn't reach self-consistency."], "structure_from_the_learned_potential": {"cubic_cell_side_angstrom": 14.911, "positions_angstrom": {"Ge": [[12.47, 1.07, 1.686], [4.419, 10.259, 0.131], [12.782, 3.051, 5.366], [1.735, 11.282, 10.513], [14.584, 12.326, 4.989], [3.004, 7.431, 2.534], [7.905, 12.484, 0.428], [2.786, 5.472, 5.71], [13.667, 3.215, 1.11], [11.644, 13.796, 0.636], [3.677, 12.864, 13.191], [8.831, 0.33, 2.793], [13.564, 5.722, 12.844], [13.835, 0.331, 7.34], [3.647, 13.728, 1.837], [7.164, 9.127, 9.628], [1.925, 8.573, 8.297]], "Sb": [[1.754, 6.42, 11.588], [10.313, 10.735, 5.457], [13.187, 7.924, 3.481], [8.666, 1.462, 13.86], [11.871, 3.833, 9.24], [4.288, 13.234, 5.416], [8.318, 4.635, 11.073], [1.223, 0.92, 3.761]], "Te": [[13.786, 4.746, 3.177], [4.93, 14.571, 7.785], [14.299, 10.565, 11.341], [14.553, 8.282, 9.777], [4.734, 3.411, 5.686], [6.732, 7.62, 12.999], [4.452, 0.55, 3.606], [5.95, 6.92, 10.384], [8.353, 5.52, 1.314], [7.753, 8.926, 7.108], [1.558, 10.196, 4.804], [9.042, 9.745, 11.315], [5.285, 11.006, 9.408], [9.021, 3.565, 5.066], [12.915, 14.124, 11.107], [1.004, 9.162, 2.218], [7.15, 4.386, 7.001], [4.54, 7.382, 4.71], [11.048, 6.998, 5.281], [4.874, 9.485, 6.78], [11.91, 7.244, 11.526], [8.033, 0.677, 5.228], [4.502, 4.111, 1.083], [10.244, 2.396, 2.067], [1.079, 2.749, 0.123], [11.927, 4.279, 14.336], [0.26, 3.048, 6.762], [6.622, 4.035, 2.98], [4.486, 7.636, 0.35], [1.655, 14.789, 6.331], [3.482, 9.361, 10.946], [0.087, 0.494, 13.798], [14.834, 0.649, 9.762], [8.542, 7.038, 3.953], [7.692, 13.414, 11.045], [0.006, 4.241, 11.214], [9.935, 13.332, 13.52], [13.602, 5.36, 7.189], [2.081, 11.155, 14.321], [5.075, 11.556, 2.332], [3.814, 0.17, 14.518], [7.808, 9.541, 2.963], [3.877, 3.043, 8.685], [10.305, 11.413, 9.468], [10.894, 9.174, 7.763], [11.295, 1.698, 7.516], [12.017, 7.805, 0.891], [9.703, 5.575, 8.645], [9.94, 2.245, 11.032], [3.116, 5.859, 8.477], [2.632, 13.659, 10.997], [3.07, 2.498, 11.387], [13.509, 12.047, 0.153], [10.072, 12.948, 2.63], [1.721, 11.322, 7.905], [7.185, 12.724, 5.081], [13.211, 0.411, 4.131], [12.618, 10.756, 3.777], [1.12, 13.382, 2.322], [2.232, 4.888, 2.576], [7.378, 13.17, 8.072], [13.507, 12.294, 7.56], [10.956, 13.183, 6.649], [11.203, 10.313, 14.871], [12.487, 1.497, 12.758], [7.215, 3.923, 13.984], [7.025, 2.399, 9.336], [0.45, 7.87, 6.009], [6.508, 0.84, 11.935], [9.687, 6.428, 12.981], [6.94, 0.278, 1.004], [8.259, 9.369, 0.273], [5.973, 11.518, 13.264], [3.984, 4.782, 12.526], [0.511, 7.017, 14.096]]}}, "structure_relaxed_by_dft": {"cubic_cell_side_angstrom": 15.135, "positions_angstrom": {"Ge": [[12.683, 1.057, 1.318], [4.46, 10.408, 0.428], [12.751, 3.153, 4.799], [1.755, 11.414, 10.727], [14.619, 12.435, 5.138], [3.048, 7.402, 2.586], [7.863, 12.759, 0.578], [3.085, 5.477, 5.902], [13.795, 3.249, 0.702], [11.596, 13.995, 0.464], [3.654, 12.93, 13.551], [9.018, 0.445, 2.904], [13.651, 5.913, 12.877], [14.017, 1.012, 7.406], [3.824, 13.921, 2.012], [7.212, 9.349, 9.636], [2.553, 8.668, 8.17]], "Sb": [[1.758, 6.673, 11.977], [10.428, 11.363, 5.32], [13.183, 7.906, 3.769], [8.833, 1.421, 14.087], [12.091, 4.22, 9.372], [4.119, 13.653, 5.735], [8.458, 4.783, 11.412], [1.31, 0.926, 3.705]], "Te": [[13.838, 4.799, 2.789], [5.039, 14.943, 8.025], [14.573, 10.68, 11.634], [14.587, 8.362, 10.084], [4.983, 3.426, 5.873], [7.255, 7.851, 13.086], [4.548, 0.586, 3.774], [6.098, 7.143, 10.637], [8.279, 5.403, 1.122], [7.915, 8.982, 7.155], [1.545, 10.444, 4.671], [9.099, 10.222, 11.205], [5.257, 11.156, 9.39], [9.201, 3.575, 5.212], [13.619, 14.259, 10.793], [1.003, 9.044, 2.205], [7.423, 4.399, 7.215], [4.684, 7.444, 4.699], [11.014, 6.897, 5.381], [4.795, 9.541, 6.81], [12.179, 7.616, 11.429], [8.303, 0.709, 5.388], [4.541, 4.135, 1.171], [10.455, 2.439, 2.095], [1.044, 2.546, 0.012], [12.02, 4.239, 14.101], [15.075, 3.363, 6.411], [6.654, 4.092, 3.07], [4.678, 7.794, 0.559], [1.462, 14.827, 6.262], [3.572, 9.6, 11.195], [14.985, 15.03, 14.749], [0.26, 0.927, 9.691], [8.593, 6.952, 3.961], [7.4, 13.464, 11.354], [0.13, 4.423, 11.475], [9.763, 13.482, 13.744], [13.817, 5.658, 7.439], [2.092, 11.253, 14.796], [5.206, 11.746, 2.602], [3.998, 0.038, 14.835], [8.059, 9.633, 3.342], [4.096, 3.007, 8.872], [10.311, 11.813, 9.21], [10.789, 9.493, 7.601], [11.548, 2.003, 7.761], [12.08, 7.517, 1.176], [9.775, 5.793, 8.877], [9.987, 2.395, 11.194], [3.344, 5.851, 8.675], [2.642, 13.78, 11.345], [3.096, 2.716, 11.57], [13.541, 12.388, 15.131], [10.164, 13.226, 2.63], [1.781, 11.36, 8.105], [7.33, 12.967, 5.346], [13.477, 0.611, 3.806], [12.765, 10.74, 3.775], [1.236, 13.575, 2.295], [2.236, 4.905, 2.508], [7.416, 13.335, 8.186], [13.981, 11.92, 7.699], [11.729, 13.47, 6.678], [11.191, 9.997, 0.279], [12.993, 0.807, 12.86], [7.172, 3.817, 14.148], [7.322, 2.425, 9.73], [0.789, 8.186, 6.13], [6.548, 0.803, 12.23], [9.808, 6.604, 13.343], [7.085, 0.411, 1.129], [8.44, 9.61, 0.608], [5.968, 11.561, 13.65], [4.029, 4.982, 12.753], [0.234, 7.228, 14.363]]}}, "run_times": ["melt and quench on a learned NEP in LAMMPS, and an anneal on PET-MAD-S 1.6, 6 runs (100 atoms): 608 to 1,194 s each on 4 vCPUs (AMD EPYC, Intel Xeon).", "r²SCAN+rVV10 relaxation in VASP, 6 runs (100 atoms): 799 to 1,720 s each on 16 vCPUs (AMD EPYC).", "a step, with no result, 4 runs: 143 to 7,036 s each on 16 vCPUs (AMD EPYC, Intel Xeon).", "r²SCAN+rVV10 elastic constants in VASP, 6 runs (100 atoms): 1,136 to 2,109 s each on 16 vCPUs (AMD EPYC, Intel Xeon).", "HSE06 levels in VASP, 4 runs (100 atoms): 176 to 264 s each on 16 vCPUs (AMD EPYC).", "r²SCAN optical spectrum in VASP, 4 runs (100 atoms): 516 to 1,547 s each on 16 vCPUs (AMD EPYC)."]}